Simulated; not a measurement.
{"formula": "BaNi2Ga2", "space_group": "Fddd", "property": "relaxed structure and formation energy", "method": {"name": "r²SCAN", "program": "dft", "known_error": "On alloys and other crystals with few anions or none in our tests, it missed measured formation enthalpies by 0.05 eV per atom and volumes by 1.5% on average. Its competing phases and elements may have used any of our builds. Put on one zero, their energies agreed within 0.13 meV per atom in nine of ten, but about one magnetic run in fifty ended in another state."}, "notes": ["A learned potential took the relaxation's first steps, and DFT finished it. No distortion of lower symmetry was looked for, except any that an order of spins or orbitals brings, so the crystal may be unstable against one.", "The hull is built from a list of measured and predicted phases of these elements, in the same method. Most of those were relaxed by a learned potential and then loosely by DFT, which in a few left the potential's cell as it was.", "In our tests the cohesive energies of 22 transition metals missed by 0.4 eV per atom on average, and a compound carries its elements' errors in proportion.", "The states at the Fermi level are averaged over about 0.1 eV.", "The formation energy is relative to bcc Ba, ferromagnetic fcc Ni and α-Ga."], "values": {"formation_energy_eV_per_atom": -0.363, "energy_above_hull_meV_per_atom": 52, "cohesive_energy_eV_per_atom": 3.77, "band_gap_eV": 0.0, "states_at_fermi_level_per_eV_per_atom": 0.61, "unenhanced_sommerfeld_coefficient_mJ_per_K2_per_mol_of_atoms": 1.44, "density_g_per_cm3": 6.47, "volume_Å3_per_atom": 20.24, "magnetic_order": "none", "dimensions_of_bonding": 3, "is_polar": false, "nearest_neighbours_Å": {"Ni–Ga": 2.37, "Ba–Ni": 3.43}, "neighbours": {"Ba": "8 Ni (4 at 3.43 and 4 at 3.51 Å) and 10 Ga (4 at 3.46, 2 at 3.49 and 4 at 3.68 Å)", "Ni": "4 Ga at 2.37 Å, 1 Ni at 2.78 Å and 4 Ba (2 at 3.43 and 2 at 3.51 Å) [2 more Ni at 3.13 Å]", "Ga": "4 Ni at 2.37 Å, 5 Ba (2 at 3.46, 1 at 3.49 and 2 at 3.68 Å) and 4 Ga (2 at 3.51 and 2 at 3.55 Å)"}, "lowest_mixture_of_other_formulas": [{"formula": "BaNi2Ga3", "space_group": "Cmcm", "share_of_atoms": 0.6, "formation_energy_eV_per_atom": -0.483, "structure_is_by_analogy": true}, {"formula": "BaNi2Ga", "space_group": "R-3m", "share_of_atoms": 0.4, "formation_energy_eV_per_atom": -0.313, "structure_is_from": "OQMD"}], "energy_above_that_mixture_meV_per_atom": 52}, "structure": {"origin_choice": 2, "cell": {"a": 6.278, "b": 10.82, "c": 11.917}, "sites": [["Ba", "8a", 0.125, 0.125, 0.125], ["Ni", "16g", 0.125, 0.125, 0.5083], ["Ga", "16f", 0.125, 0.448, 0.125]], "relaxed_in": "r²SCAN", "before_relaxation": {"source": "a calculated one from the Alexandria database", "space_group": "Fddd", "origin_choice": 2, "cell": {"a": 6.267, "b": 10.971, "c": 12.107}, "sites": [["Ba", "8a", 0.125, 0.125, 0.125], ["Ni", "16g", 0.125, 0.125, 0.5112], ["Ga", "16f", 0.125, 0.4454, 0.125]]}}, "notes_on_the_results": {"notes": ["Another structure of this formula, one built by analogy with a form of BaPt₂Ga₂, in space group P2_1/c, lies 27 meV per atom below the crystal. That structure has a formation energy of −0.390 eV per atom and 20.1 Å³ per atom, and is listed with 20 atoms in its primitive cell. On its own mesh of k-points, that structure's gap is zero in r²SCAN.", "No lower state came from starting with parallel or opposed spins."]}, "run_times": {"relaxation_and_ground_state": ["The learned potential PET-OMat, first guess at the structure, which DFT may not use (10 atoms): 9 s on 4 vCPUs (AMD EPYC).", "r²SCAN single point, 8 runs (10 atoms): from 10 s (45 k-points, spin-polarised) to 55 s (192 k-points, spin-polarised, light settings) on 4 vCPUs (Intel Xeon), summing to 3.8 min.", "r²SCAN single point, 3 runs (spin-polarised, light settings): from 7 s (10 atoms, 192 k-points) to 29 s (20 atoms, 96 k-points) on 16 vCPUs, summing to 45 s.", "r²SCAN relaxation (10 atoms, 6×6×6 k-mesh, 6 steps): 13 s on 16 vCPUs (Intel Xeon).", "r²SCAN single point with band energies (10 atoms, 240 k-points, bands at 177 k-points): 20 s on 16 vCPUs (Intel Xeon).", "Together these used 37 vCPU-minutes."]}}